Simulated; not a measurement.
{"formula": "Na2Pt(OH)6", "space_group": "P-3", "property": "lattice thermal conductivity", "of": {"temperature_K": 300}, "method": {"name": "the phonons' Boltzmann equation with three-phonon, four-phonon and isotope scattering, and wave-like tunnelling between branches, on forces from r²SCAN+rVV10", "program": "The DFT code, and phono3py 4.13, with our own scripts for the force constants, the four-phonon rates and the isotopes' scattering", "known_error": "In our test of r²SCAN+rVV10 near 300 K on 14 crystals of layers or chains, and none of molecules, it was typically a factor of 1.4 from the measured value, and mostly too high. None of those was a metal or a magnet, or held hydrogen. Our first tests had four-phonon rates from the quartic constants alone. With this record's method, on r²SCAN's or r²SCAN+rVV10's forces from the DFT code, 68 crystals' conductivities near 300 K lay a median of 12% above their measured values, and missed them by a factor of 1.3 on average. Most of those have no molecular ion."}, "notes": ["The conductivity is a mean over directions, for the perfect lattice as it is at 0 K, whether or not that survives to this temperature.", "The force constants were fitted to the forces in 92 randomly displaced supercells, with Born charges found by perturbation theory with r²SCAN.", "Across weak bonds the value is the least sure: in three layered crystals, other random supercells moved it by 11 to 24%, and the ratio of the best direction to the worst by up to 37%.", "The strongest bonds set the cubic forces' share, which says little of a loosely held atom.", "The carriers' medians are weighted by the heat that each mode carries, and that of the free path needn't be the product of the other two. These medians follow whichever modes still carry the heat, so more scattering can raise them.", "Branches are counted from the lowest at each wavevector.", "The phonons' mesh has 539 wavevectors, and a listed mode's share of the heat is that of all its equivalent wavevectors together. The modes nearest Γ also stand for the longer waves that the mesh misses, so their shares, and those of the lowest frequencies, depend on the mesh.", "Tunnelling between branches is in the conductivity, and is left out of the shares of the heat and of the medians.", "Hydrogen's zero-point motion is large, and its effect on the force constants is left out. In our test, r²SCAN gave LiH 1.5 times its measured conductivity, and NaH 3 times a pressed pellet's.", "Wavevectors q are in the reciprocal axes of the conventional cell.", "The values leave out spin–orbit coupling.", "The remaining notes are on the crystal's structure and ground state.", "In our tests on compounds of Rh, Ir, Pd, Pt or Au with oxygen or a halogen, the gap in r²SCAN+rVV10 was typically 30 to 50% narrower than HSE06's, which may itself be too wide."], "values": {"conductivity_W_per_m_K": 3.6, "conductivity_by_axis_W_per_m_K": {"a": 3.7, "b": 3.7, "c": 3.5}, "isotopically_pure_conductivity_W_per_m_K": 3.6, "conductivity_in_100_nm_grains_W_per_m_K": 2.9, "conductivity_by_axis_within_one_100_nm_grain_W_per_m_K": {"a": 2.8, "b": 2.8, "c": 2.9}, "frequency_below_which_heat_is_carried_in_100_nm_grains_cm-1": {"50%": 62, "90%": 192}, "percent_of_heat_by_the_lowest_three_branches_in_100_nm_grains": 75, "lattice_thermal_diffusivity_mm2_per_s": 1.4, "isochoric_heat_capacity_MJ_per_m3_K": 2.68, "heat_carriers": {"median_free_path_nm": 17, "median_speed_km_per_s": 2.1, "median_lifetime_ps": 8.0, "percent_of_heat_capacity_that_carries_half_the_heat": 1.5}, "frequency_below_which_heat_is_carried_cm-1": {"50%": 53, "90%": 174}, "percent_of_heat_by_frequency_cm-1": {"0 to 25": 11, "25 to 50": 36, "50 to 75": 26, "75 to 100": 8, "100 to 125": 2, "125 to 150": 4, "150 to 175": 3, "175 to 200": 3, "200 to 225": 2, "225 to 250": 1, "over 250": 4}, "percent_of_heat_by_branch": {"1": 34, "2": 24, "3": 23, "4": 5, "5": 3, "6": 2, "7 to 45": 9}, "modes_that_carry_the_most_heat": [{"branch": 1, "at": "q = (1/7, 0, 0)", "equivalent_wavevectors": 6, "frequency_cm-1": 20, "speed_km_per_s": 2.1, "lifetime_ps": 66, "percent_of_heat": 6.1}, {"branch": 3, "at": "q = (1/7, 0, 0)", "equivalent_wavevectors": 6, "frequency_cm-1": 39, "speed_km_per_s": 3.8, "lifetime_ps": 20, "percent_of_heat": 6.1}, {"branch": 1, "at": "q = (0, 1/7, 1/11)", "equivalent_wavevectors": 6, "frequency_cm-1": 26, "speed_km_per_s": 2.3, "lifetime_ps": 26, "percent_of_heat": 2.2}, {"branch": 2, "at": "q = (0, 1/7, 1/11)", "equivalent_wavevectors": 6, "frequency_cm-1": 27, "speed_km_per_s": 2.4, "lifetime_ps": 23, "percent_of_heat": 2.2}, {"branch": 3, "at": "q = (0, 0, 1/11)", "equivalent_wavevectors": 2, "frequency_cm-1": 25, "speed_km_per_s": 3.6, "lifetime_ps": 35, "percent_of_heat": 2.2}, {"branch": 3, "at": "q = (1/7, 0, 1/11)", "equivalent_wavevectors": 6, "frequency_cm-1": 46, "speed_km_per_s": 3.6, "lifetime_ps": 9.1, "percent_of_heat": 2.0}, {"branch": 2, "at": "q = (1/7, 0, 1/11)", "equivalent_wavevectors": 6, "frequency_cm-1": 28, "speed_km_per_s": 2.5, "lifetime_ps": 19, "percent_of_heat": 2.0}, {"branch": 1, "at": "q = (1/7, 0, 1/11)", "equivalent_wavevectors": 6, "frequency_cm-1": 25, "speed_km_per_s": 2.2, "lifetime_ps": 24, "percent_of_heat": 2.0}], "heat_capacity_weighted_anharmonic_linewidth_percent_of_frequency": 2.7, "cubic_forces_at_classical_thermal_displacements_percent_of_harmonic": 19, "four_phonon_percent_of_heat_carrying_phonons_scattering": 11, "tunnelling_percent_of_conductivity": 8}, "structure": {"cell": {"a": 5.758, "c": 4.545}, "sites": [["Na", "2d", "1/3", "2/3", -0.056], ["Pt", "1a", 0, 0, 0], ["O", "6g", 0.0216, 0.3025, 0.247], ["H", "6g", 0.1479, 0.3325, 0.4057]], "relaxed_in": "r²SCAN+rVV10", "starting_structure": "a measured one, of the deuterated compound, from the Crystallography Open Database"}, "ground_state": {"method": "r²SCAN+rVV10", "program": "dft", "energy_above_hull_meV_per_atom": 0, "magnetic_order": "none"}, "notes_on_the_results": {"notes": ["The isotopes' scattering is by Tamura's formula, with each atom's density of modes from our own sum over 22,222 wavevectors, in place of phono3py's widths.", "The four-phonon rates are our own sum of the golden rule. Beside the quartic constants, their amplitude has the cubic ones in second order, which cancel much of the quartic term where stiff bonds swing.", "Resonances, which the three-phonon rates already count, are subtracted from the four-phonon ones, and a rate that then falls below zero is set to zero.", "The conductivity would be 12% higher without four-phonon scattering, and 1% lower in the relaxation-time approximation.", "Our own correction for the longest sound waves, which phono3py's mesh samples poorly, gives 12% of the conductivity.", "The grains' walls are taken to scatter every phonon. The conductivity in grains includes 0.30 W/(m K) of tunnelling, which was calculated again with the walls' scattering added to the modes' widths. The values by axis within one grain include tunnelling.", "Tunnelling isn't calculated again for the mean values without four-phonon scattering and with one isotope of each element, but is held at 0.30 W/(m K).", "By the fitted force constants, the lowest optical mode at Γ is 114 cm⁻¹, with 49% of its kinetic energy on Na and 47% on O; and the lowest mode of the waves that double the cell, at M, is 56 cm⁻¹, with 65% of its kinetic energy on Pt and 26% on O. A mode can be low because its atoms are heavy, so these shares needn't show which atom is held most loosely.", "A separate calculation of its harmonic spectrum, by frozen waves, found no imaginary mode at its own wavevectors.", "The remaining notes are on the crystal's structure and ground state.", "Its volume ends 7% smaller than in the measured structure from which it began. The calculation leaves out thermal and zero-point expansion."]}, "run_times": {"this_property": ["Drawing of randomly displaced supercells: 2 s on 4 vCPUs (AMD EPYC).", "r²SCAN+rVV10 single point, 94 runs: from 5 s (60 atoms, 2×2×2 k-mesh) to 13 s (75 atoms, 12 k-points) on 16 vCPUs, summing to 12 min.", "r²SCAN+rVV10 single point, 2 runs (45 atoms, 9 k-points): 10 to 13 s each on 4 vCPUs (AMD EPYC).", "r²SCAN DFPT permittivity and Born charges with their ground state (15 atoms, 80 k-points, further k-points of its own for the field's response): 9 s on 16 vCPUs (AMD EPYC).", "phono3py and our own script, phonon Boltzmann transport with three-phonon scattering and randomly sampled four-phonon processes, after a fit of force constants to given forces (15 atoms, 539 three-phonon q-points): 28 min on 16 vCPUs (AMD EPYC).", "Together these used 11 vCPU-hours."]}}